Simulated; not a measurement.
{"formula": "TaMo5", "space_group": "C2/m", "property": "surface energy and work function", "of": {"face": "(1 0 0)", "termination": "2 Mo, with TaMo at 1.61 Å beneath it as cut"}, "method": {"name": "r²SCAN on a slab", "program": "dft", "known_error": "In our r²SCAN tests, work functions were 0.2 eV too low on average and up to 0.7 (37 faces of 16 crystals), and five elements' mean surface energies within 21% of measurement; compounds' are untested."}, "notes": ["The surface stress is rough: in our test on one face of a metal, it went from 0.8 to 1.9 N/m with the mesh and the thickness.", "The cut breaks 49.7 Mo–Mo (2.70 to 3.15 Å) and 9.9 Ta–Mo (3.16 Å) bonds per nm², for the two new faces together.", "The slab is bare and stoichiometric. A learned potential (PET-OMat) chose its cut and starting positions, from which r²SCAN relaxed it. A reconstruction may have been missed, and no other thickness was tried.", "The values leave out spin–orbit coupling."], "values": {"surface_energy_J_per_m2": 3.59, "work_function_eV": 3.93, "tensile_surface_stress_averaged_over_directions_N_per_m": 2.9, "outer_atoms_move_out_from_slab_middle_A": {"Mo": -0.11}}, "structure": {"cell": {"a": 10.034, "b": 3.172, "c": 6.347, "beta": 108.4}, "sites": [["Ta", "2a", 0, 0, 0], ["Mo", "2c", 0, 0, 0.5], ["Mo", "4i", 0.3309, 0, 0.6626], ["Mo", "4i", 0.3319, 0, 0.1691]], "relaxed_in": "r²SCAN", "starting_structure": "a calculated one from the Alexandria database", "slab": {"atoms": 18, "thickness_A": 14.3, "surface_cell": {"a": 3.17, "b": 6.35, "gamma": 90.0}}}, "ground_state": {"method": "r²SCAN", "program": "dft", "energy_above_hull_meV_per_atom": 2, "magnetic_order": "none"}, "run_times": {"this_property": ["The learned potential PET-OMat, first guess at the structure, which DFT may not use (6 atoms): 9 s on 4 vCPUs (AMD EPYC).", "The learned potential PET-OMat, screening and relaxations of candidate slabs, 3 runs (at most 112 atoms): from 24 s (1 face) to 2.5 min (14 faces) on 16 vCPUs, summing to 3.4 min.", "r²SCAN relaxation in a fixed cell, 3 runs (18 atoms, cell with vacuum): from 28 s (72 k-points, 7 steps) to 57 s (72 k-points, 6 steps) on 16 vCPUs (AMD EPYC), summing to 2.2 min.", "r²SCAN single point, 4 runs: from 17 s (18 atoms, 162 k-points, cell with vacuum) to 65 s (18 atoms, 144 k-points, cell with vacuum) on 16 vCPUs (AMD EPYC), summing to 2.5 min.", "r²SCAN single point, 2 runs: 22 s (6 atoms, 2,160 k-points) and 65 s (18 atoms, 198 k-points, cell with vacuum) on 16 vCPUs (AMD EPYC).", "r²SCAN single point (6 atoms, 2,178 k-points): 78 s on 4 vCPUs (Intel Xeon Platinum 8488C).", "r²SCAN relaxation in a fixed cell (18 atoms, 84 k-points, cell with vacuum, 5 steps): 3.0 min on 4 vCPUs (Intel Xeon 6975P-C).", "Together these used 2.8 vCPU-hours.", "These runs were for 4 cuts of its faces together."]}}